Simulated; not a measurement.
{"formula": "Y3Au2In", "space_group": "P4/mmm", "property": "relaxed structure and formation energy", "method": {"name": "r²SCAN", "program": "our DFT code", "known_error": "On alloys and other crystals with few anions or none in our tests, it missed measured formation enthalpies by 0.05 eV per atom and volumes by 1.5% on average. Its competing phases and elements may have used any of our builds. Put on one zero, their energies agreed within 0.13 meV per atom in nine of ten, but about one magnetic run in fifty ended in another state."}, "notes": ["A learned potential took the relaxation's first steps, and DFT finished it. No distortion of lower symmetry was looked for, except any that an order of spins or orbitals brings, so the crystal may be unstable against one.", "The values with spin–orbit coupling rest on a further run, with no atom moved. All the others leave it out. In our tests on six compounds, our DFT code and VASP differed by 0.01 eV per atom on average in the coupling's effect on the formation energy.", "The hull is built from a list of measured and predicted phases of these elements, in the same method. Most of those were relaxed by a learned potential and then loosely by DFT, which in a few left the potential's cell as it was.", "In our tests the cohesive energies of 22 transition metals missed by 0.4 eV per atom on average, and a compound carries its elements' errors in proportion.", "The states at the Fermi level are averaged over about 0.1 eV.", "A label such as Y1 counts that element's sites, in the structure's order.", "The formation energy is relative to hcp Y (ferromagnetic in r²SCAN, unlike the real metal; the moments lower that metal by about 40 meV per Y atom), fcc Au and tetragonal In.", "Our list of phases has no other structure of this formula, so none was compared."], "values": {"formation_energy_eV_per_atom": -0.816, "energy_above_hull_meV_per_atom": 33, "cohesive_energy_eV_per_atom": 4.42, "band_gap_eV": 0.0, "states_at_fermi_level_per_eV_per_atom": 0.6, "unenhanced_sommerfeld_coefficient_mJ_per_K2_per_mol_of_atoms": 1.42, "density_g_per_cm3": 8.86, "volume_Å3_per_atom": 24.22, "magnetic_order": "none", "formation_energy_with_spin_orbit_eV_per_atom": -0.835, "band_gap_with_spin_orbit_eV": 0.0, "states_at_fermi_level_with_spin_orbit_per_eV_per_atom": 0.6, "dimensions_of_bonding": 3, "is_polar": false, "nearest_neighbours_Å": {"Y–Au": 3.08, "Y–In": 3.26}, "neighbours": {"Y1": "8 Au at 3.14 Å and 6 Y (2 at 3.55 and 4 at 3.61 Å)", "Y2": "4 Au at 3.08 Å, 4 In at 3.26 Å and 5 Y (1 at 3.55 and 4 at 3.61 Å)", "Au": "8 Y (4 at 3.08 and 4 at 3.14 Å) and 5 Au (4 at 3.61 and 1 at 3.65 Å)", "In": "8 Y at 3.26 Å and 4 In at 3.61 Å"}, "shortest_distances_of_other_pairs_Å": {"Au–In": 3.76}, "lowest_mixture_of_other_formulas": [{"formula": "YAu", "space_group": "Cmcm", "share_of_atoms": 0.556, "formation_energy_eV_per_atom": -0.957, "structure_is_from": "the Materials Project"}, {"formula": "Y5Au2In4", "space_group": "Pbam", "share_of_atoms": 0.306, "formation_energy_eV_per_atom": -0.771, "structure_is_by_analogy": true}, {"formula": "Y3In2", "space_group": "I4/mcm", "share_of_atoms": 0.139, "formation_energy_eV_per_atom": -0.592, "structure_is_by_analogy": true}], "energy_above_that_mixture_meV_per_atom": 33}, "structure": {"cell": {"a": 3.608, "c": 11.165}, "sites": [["Y", "1a", 0, 0, 0], ["Y", "2g", 0, 0, 0.3176], ["Au", "2h", 0.5, 0.5, 0.1634], ["In", "1d", 0.5, 0.5, 0.5]], "relaxed_in": "r²SCAN", "before_relaxation": {"source": "a calculated one from the Alexandria database", "space_group": "P4/mmm", "cell": {"a": 3.605, "c": 11.353}, "sites": [["Y", "1a", 0, 0, 0], ["Y", "2g", 0, 0, 0.3177], ["Au", "2h", 0.5, 0.5, 0.1632], ["In", "1d", 0.5, 0.5, 0.5]]}}, "notes_on_the_results": {"notes": ["The relaxed crystal is itself among the listed phases, one from Alexandria.", "No lower state came from starting with parallel or opposed spins."]}, "run_times": {"relaxation_and_ground_state": ["The learned potential PET-MAD, first guess at the structure, which DFT may not use (6 atoms): 10 s on 4 vCPUs (AMD EPYC).", "Our DFT code, r²SCAN single point, 12 runs: from 9 s (6 atoms, 256 k-points, light settings) to 29 s (12 atoms, 128 k-points, spin-polarised, light settings) on 4 vCPUs (AMD EPYC), summing to 3.5 min.", "Our DFT code, r²SCAN relaxation (6 atoms, 256 k-points, 5 steps): 19 s on 4 vCPUs (AMD EPYC).", "Our DFT code, r²SCAN single point with band energies (6 atoms, 324 k-points, bands at 149 k-points): 14 s on 4 vCPUs (AMD EPYC).", "Our DFT code, r²SCAN single point with density of states (6 atoms, 128 k-points, 1,024-point k-mesh for the density of states): 15 s on 4 vCPUs (AMD EPYC).", "Our DFT code, r²SCAN+SOC single point with density of states (6 atoms, 128 k-points, 1,024-point k-mesh for the density of states): 14 s on 16 vCPUs (AMD EPYC).", "Together these used 21 vCPU-minutes."]}}